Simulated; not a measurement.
{"title": "Selective deposition: a molecule's loss from a full layer of hexyne [3-hexyne] on bare Co(0001), by H₂O [water]", "notation": "A star marks what is bound to the surface. Where an atom or a bond is called the face's, it may be the layer's.", "scope": "Only a few sorts of loss were searched, and “the by-product” is whatever leaves the layer. The co-reactant has to react within the layer. Any that splits elsewhere on the metal and diffuses in is left out. No other isomer of what leaves was searched.", "series": [{"series": "Selective deposition: a molecule's loss from a layer of hexyne [3-hexyne] on each surface, by H₂O [water]", "what_changes": "the surface"}, {"series": "Selective deposition: a molecule's loss from a layer of each inhibitor on bare Co(0001), by H₂O [water]", "what_changes": "the inhibitor"}, {"series": "Selective deposition: a molecule's loss from a layer of hexyne [3-hexyne] on bare Co(0001), by each co-reactant", "what_changes": "the co-reactant"}], "method": {"slab": "The slab was cut from the bulk crystal, with 4 atomic layers. The lowest 2 are held at the bulk's places. Its pattern was then repeated in a wider cell. It carries a layer of C₆H₉ from hexyne, held by C–Co bonds (hexyne → C₆H₉* + ½ H₂), with 5 in the cell, or 3.4 per nm². Learned potentials proposed that packing, and it's full by our own criterion. For each sort of loss up to three molecules were tried, from the half that the potential finds better held (or the nearest pairs, for a disulfide), and the easiest is given. A weaker one may go sooner, and the last ones later. For this record DFT relaxed all but the 56 held atoms of the slab's 187 (Co₁₁₂C₃₀H₄₅), in a periodic cell of 13.03 by 13.03 Å at 120° (1.47 nm²) that is 27.5 Å high.", "dft": "Plane-wave PAW DFT in our DFT code, with a cutoff of 540 eV (around which the plane waves fade out), a 2×2 mesh of k-points shifted from Γ by 0.5 and 0.5 of a step, Gaussian smearing of 0.2 eV and a dipole correction. Each gas is one molecule in a box, at the same cutoff. Structures were converged on r²SCAN+rVV10's own forces, to 0.03 eV/Å unless a doubt says otherwise, by our optimiser, in which a learned potential only chooses the next point. Each energy is then a single point with a search for lower electronic states, magnetic ones included. That search keeps the slab's magnetic order.", "search_for_poses": "The bound state is the lowest unreacted one that the searches for reactions met, so only places near the reacting sites were tried.", "search_for_reactions": "The sorts of reaction were chosen by rule, from the molecule's groups and the face's sites. Each was searched with the potential PET-MAD (PET-MAD-S 1.6, learned from r²SCAN without spin), with D3(BJ) added, from many docked starts at a few sites of each kind, by climbing from half-made bonds and by driving them. DFT followed the likeliest paths of the likeliest sorts, going by their tops and by how firmly their products are held. A product is its own path's, and a lower one may lie at another site. A saddle has a negative curvature in DFT, and was followed down on both sides. No barrier was searched for between the gas, the bound state and a path's own start. A lower path, or another reaction altogether, may exist.", "warnings": "The optimiser's points go through the program's interface for dynamics, which can warn of a trajectory's energy whenever the search jumps to an unrelated structure. A real change of electronic state at a given structure shows against its single point, and is then listed as a doubt.", "states": "All of these are r²SCAN+rVV10's, unless a key names another method. An atom's number is its place in the cell, and a bonded neighbour is any atom within about 1.3 times the sum of the covalent radii, which at a saddle can be a mere contact. Energies count from the surface before the step, with any arriving gas far away. An imaginary wavenumber is from DFT's curvature along a direction that the optimiser's model gave, so its size is a lower limit. Atoms' moments are Hirshfeld's. Where a molecule has no bound empty level, its LUMO is a state of its box. The dipole is the whole cell's, and is positive where its positive end is on top. Lists of vibrations hold the other atoms still, and so can give a smaller imaginary one. Positions are those of the molecule and the atoms that hold it, with the vacuum along +z."}, "known_errors": ["This method's transition states missed our check against measurements: r²SCAN+rVV10 put 18 of 19, mostly of small molecules on silicon and metals, lower against the gas than experiments do, and was off by 0.38 eV on average (76% of their mean size, or 3.7 decades in a rate at 250 °C), and rev-vdW-DF2 by 0.30 eV (59%). A second check judged r²SCAN+rVV10's mean errors by pass marks that we fixed beforehand. Its measurements are mostly of small molecules, and its desorptions mostly of weakly bound ones, near 200 K. The 55 free-energy barriers to desorption from metals were 22% off, mostly too high, which passes, but is no better than guessing one value for all (rev-vdW-DF2 was 30% off, mostly too low, and misses). Without Au and Ag r²SCAN+rVV10's error is 32%, which would miss. The 31 on bare oxides and graphite were 18% off, which passes (rev-vdW-DF2 was 29% off, and misses). The 20 prefactors of desorption were 1.5 decades off, mostly too high, which only just passes, but is no better than guessing one value for all. The 16 free-energy barriers to a first reaction on metals were 26% off, mostly too low, which misses (rev-vdW-DF2 was 26% off, mostly too low, and misses). The 14 free-energy barriers to a layer's decomposition on metals were 51% off, mostly too high, which misses, and is no better than guessing one value for all (rev-vdW-DF2 was 50% off, and misses). The worst was four times too high, in a perfect layer that left its fragments no free site, and 3 more layers gave no value. The 10 chances that a precursor reacts at a collision were 4.2 decades off, too high in 8, which misses, and is no better than guessing one value for all (rev-vdW-DF2 was 4.0 decades off, too high in 8, and misses). About half of those references are our estimates from the dose that saturates a face, whereas the calculation is for its best site. The 12 chances that H₂ or CH₄ reacts at a collision with a metal were 1.6 decades off, too high in 12, which passes (rev-vdW-DF2 was 1.0 decades off, too high in 10, and passes). The 43 full layers' densities were 27% off, which misses. On metals the outcome was right for 42 of 43 molecules that react on heating, and 18 of 27 that leave whole, which misses. Another 5 of its slowest cases hadn't ended. No rate was checked for a precursor of Mo, Ru or Hf, on a native oxide, or for any precursor on a layer.", "Four cases with cobalt's spin, three of them on its oxide, were repeated in VASP as r²SCAN+rVV10 single points. Of their 14 energies, 12 agree within 0.03 eV (by 1% of their mean size, on average). The other two are 0.4 and 1.1 eV higher in VASP (32% and 24%), which kept another spin in the first, and probably another electronic state in the second. Two repeats on the metal didn't finish.", "Outside the rates, energies are electronic ones, extrapolated to no smearing, with no zero-point, thermal or entropy terms and no spin–orbit coupling. They hold for this slab and coverage, and the slab's size wasn't varied for this case.", "The layer is one small, perfect patch, and its neighbours' rearranging adds noise to every energy. A molecule beside a gap, a step or an earlier loss may go much sooner. One that has made further bonds to the face or to its neighbours, which this layer leaves out, may go much later.", "These are calculated steps on ideal slabs, and no forecast of whether or where a film grows, even where the methods agree. A rule that we built on such steps called 22 of 50 published cases of selective deposition rightly (44%), where always saying “no selectivity” gets 25."], "doubts": ["Some of these results are doubtful; see the notes after them."], "binding": {"value": {"quantity": "adsorption energy, which is negative where it binds. With its sign turned it's the barrier to desorption, if none lies in the way of adsorption", "eV": {"r²SCAN+rVV10": -0.23, "optB88-vdW": -0.24, "rev-vdW-DF2": -0.19, "RPBE": 0.08}}, "held_by": "no bond or hydrogen bond, going by distances", "shortest_distances_Å": {"its H to the face's C": 2.43}, "states": {"the surface alone": {"bonded_neighbours_Å": {"C148": "H155 1.09, H156 1.10, H157 1.10, C147 1.51", "H172": "C163 1.10"}, "bader_charges_e": {"C148": 0.03, "H172": -0.01}, "moments_muB": {"cell": 197.43, "C148": -0.01, "H172": -0.01}, "work_function_eV": 3.31, "cell's_moment_by_method_muB": {"r²SCAN+rVV10": 197.4, "rev-vdW-DF2": 178.7, "optB88-vdW": 177.7, "RPBE": 181.8}, "dipole_e_Å": 1.5}, "the free molecule": {"bonded_neighbours_Å": {"O188": "H189 0.96, H190 0.96", "H189": "O188 0.96", "H190": "O188 0.96"}, "bader_charges_e": {"O188": -1.13, "H189": 0.57, "H190": 0.57}, "homo_lumo_gap_eV": {"r²SCAN+rVV10": 7.22}}, "the bound molecule": {"bonded_neighbours_Å": {"C148": "H157 1.10, H155 1.10, H156 1.10, C147 1.51", "H172": "C163 1.10", "O188": "H189 0.96, H190 0.96", "H189": "O188 0.96", "H190": "O188 0.96"}, "bader_charges_e": {"C148": 0.02, "H172": -0.03, "O188": -1.15, "H189": 0.57, "H190": 0.57, "sum over the atoms from the gas": -0.01}, "moments_muB": {"cell": 197.42, "C148": -0.01, "H172": -0.01, "O188": 0.0, "H189": 0.0, "H190": 0.0}, "work_function_eV": 3.56, "dipole_e_Å": 1.29}}, "vibrations": {"method": "r²SCAN+rVV10, harmonic, with imaginary wavenumbers written as negative", "moving_atoms": "H2O", "zero_point_energy_less_the_reactants_eV": 0.04, "wavenumbers_per_cm": [3863, 3773, 1637, 224, 164, 102, 80, 72, 69]}, "positions_Å": "C147 -6.33 7.40 14.14; C148 -5.31 8.24 14.87; H155 -4.30 8.03 14.49; H156 -5.33 8.02 15.94; H157 -5.50 9.31 14.73; C163 -0.70 9.43 14.95; H172 -0.67 9.79 15.99; O188 -3.48 10.32 16.82; H189 -2.59 10.00 16.64; H190 -4.04 9.77 16.27"}, "reactions": [{"sort": "the group's replacement by the co-reactant", "equation": "C₆H₉* + H₂O → hexyne + OH*", "reacting_bonds": {"where_the_path's_search_began": "at a Co atom bonded to nine Co, for the first molecule that was tried", "bonds_to_form": ["H189–C177"], "bonds_to_break": ["O188–H189"], "pairs_that_the_search_drew_together": ["O188–Co87"], "bonds_free_to_break_or_stay": ["C175–Co91", "C175–Co95", "C175–Co96", "C176–Co90", "C176–Co91", "C176–Co95", "C177–Co90"]}, "outcome": "One saddle was found on the path.", "doubts": ["Some of these results are doubtful; see the notes after them."], "values": [{"quantity": "barrier, from the bound molecule to the highest saddle", "eV": {"r²SCAN+rVV10": 0.83, "optB88-vdW": 1.01, "rev-vdW-DF2": 0.99, "RPBE": 1.33}, "agreement": "The slab's 3 methods with dispersion span 0.18 eV, or 22% of r²SCAN+rVV10's value."}, {"quantity": "energy of the highest saddle, from the reactants apart", "eV": {"r²SCAN+rVV10": 0.59, "optB88-vdW": 0.77, "rev-vdW-DF2": 0.8, "RPBE": 1.4}}, {"quantity": "reaction energy with all the products on the surface, from the reactants apart", "eV": {"r²SCAN+rVV10": -0.63, "optB88-vdW": -0.33, "rev-vdW-DF2": -0.24, "RPBE": 0.43}}, {"quantity": "reaction energy with the by-product in the gas, from the reactants apart", "eV": {"r²SCAN+rVV10": 0.73, "optB88-vdW": 0.98, "rev-vdW-DF2": 1.06, "RPBE": -0.92}}, {"quantity": "desorption energy of the by-product, which includes the surface's relaxation afterwards, with no barrier searched for", "eV": {"r²SCAN+rVV10": 1.36, "optB88-vdW": 1.31, "rev-vdW-DF2": 1.3, "RPBE": -1.35}}], "states": [{"state": "the path's start", "is": "a minimum", "energy_eV": 0.27, "lengths_Å": {"H189–C177": 2.19, "O188–H189": 0.98, "O188–Co87": 2.21, "C175–Co91": 2.16, "C175–Co95": 2.04, "C175–Co96": 2.02, "C176–Co90": 2.04, "C176–Co91": 2.23, "C176–Co95": 2.01, "C177–Co90": 2.23}}, {"state": "the saddle", "is": "a saddle", "energy_eV": 0.59, "lengths_Å": {"H189–C177": 1.41, "O188–H189": 1.21, "O188–Co87": 2.0, "C175–Co91": 2.17, "C175–Co95": 2.03, "C175–Co96": 2.06, "C176–Co90": 2.14, "C176–Co91": 2.18, "C176–Co95": 2.03, "C177–Co90": 2.43}, "angles_deg": {"O188–H189–C177": 162, "Co90–C177–H189": 73}, "imaginary_wavenumber_per_cm": 1321, "bonded_neighbours_Å": {"Co87": "O188 2.00, 9 Co at 2.40 to 2.50", "Co90": "C176 2.14, 9 Co at 2.43 to 2.50", "Co91": "C175 2.17, C176 2.18, 9 Co at 2.40 to 2.51", "Co95": "C176 2.03, C175 2.03, 9 Co at 2.38 to 2.51", "Co96": "C175 2.06, 9 Co at 2.39 to 2.52", "C175": "C176 1.36, C174 1.52, Co95 2.03, Co96 2.06, Co91 2.17", "C176": "C175 1.36, C177 1.45, Co95 2.03, Co90 2.14, Co91 2.18", "C177": "H184 1.09, C176 1.45, C178 1.53", "O188": "H190 0.97, H189 1.21, Co87 2.00", "H189": "O188 1.21"}, "bader_charges_e": {"Co87": 0.23, "Co90": 0.18, "Co91": 0.19, "Co95": 0.2, "Co96": 0.17, "C175": -0.41, "C176": -0.46, "C177": -0.2, "O188": -1.15, "H189": 0.44}, "moments_muB": {"cell": 197.89, "Co87": 1.83, "Co90": 1.75, "Co91": 1.71, "Co95": 1.56, "Co96": 1.78, "C175": 0.0, "C176": -0.04, "C177": -0.01, "O188": 0.01, "H189": 0.0}, "work_function_eV": 3.35, "dipole_e_Å": 1.47}, {"state": "the path's end", "is": "a minimum", "energy_eV": -0.63, "lengths_Å": {"H189–C177": 1.09, "O188–H189": 2.38, "O188–Co87": 1.98, "C175–Co91": 2.18, "C175–Co95": 2.04, "C175–Co96": 2.04, "C176–Co90": 2.13, "C176–Co91": 2.05, "C176–Co95": 2.11, "C177–Co90": 2.74}, "bonded_neighbours_Å": {"Co87": "O188 1.98, 9 Co at 2.41 to 2.54", "Co90": "C176 2.13, 9 Co at 2.40 to 2.54", "Co91": "C176 2.05, C175 2.18, 9 Co at 2.42 to 2.54", "Co95": "C175 2.04, C176 2.11, 9 Co at 2.39 to 2.54", "Co96": "C175 2.04, 9 Co at 2.39 to 2.52", "C175": "C176 1.37, C174 1.52, Co95 2.04, Co96 2.04, Co91 2.18", "C176": "C175 1.37, C177 1.52, Co91 2.05, Co95 2.11, Co90 2.13", "C177": "H189 1.09, H184 1.09, C176 1.52, C178 1.53", "O188": "H190 0.96, Co86 1.98, Co87 1.98", "H189": "C177 1.09"}, "bader_charges_e": {"Co87": 0.23, "Co90": 0.21, "Co91": 0.2, "Co95": 0.21, "Co96": 0.17, "C175": -0.44, "C176": -0.45, "C177": 0.07, "O188": -1.17, "H189": 0.0}, "moments_muB": {"cell": 198.34, "Co87": 1.86, "Co90": 1.84, "Co91": 1.67, "Co95": 1.66, "Co96": 1.76, "C175": -0.01, "C176": -0.01, "C177": 0.0, "O188": 0.09, "H189": 0.0}, "work_function_eV": 3.3, "dipole_e_Å": 1.5, "other_bonds_since_the_reactants": "Co86–O188 formed"}, {"state": "the surface after the step", "is": "a minimum", "lengths_Å": {"O188–Co87": 1.99}, "bonded_neighbours_Å": {"Co87": "O188 1.99, 9 Co at 2.39 to 2.57", "Co90": "O188 1.98, 9 Co at 2.37 to 2.54", "Co91": "9 Co at 2.36 to 2.48", "Co95": "9 Co at 2.42 to 2.55", "Co96": "9 Co at 2.37 to 2.47", "O188": "H190 0.96, Co90 1.98, Co87 1.99, Co86 2.02"}, "bader_charges_e": {"Co87": 0.2, "Co90": 0.2, "Co91": 0.02, "Co95": 0.07, "Co96": 0.02, "O188": -1.23}, "moments_muB": {"cell": 198.56, "Co87": 1.85, "Co90": 1.88, "Co91": 1.85, "Co95": 1.79, "Co96": 1.88, "O188": 0.1}, "work_function_eV": 3.29, "cell's_moment_by_method_muB": {"r²SCAN+rVV10": 198.6, "rev-vdW-DF2": 180.5, "optB88-vdW": 179.5, "RPBE": 183.4}, "dipole_e_Å": 1.52, "other_bonds_since_the_reactants": "Co86–O188 and Co90–O188 formed"}, {"state": "the leaving gas", "is": "a molecule of C₆H₁₀", "lengths_Å": {"H189–C177": 1.09}, "bonded_neighbours_Å": {"C175": "C176 1.21, C174 1.45", "C176": "C175 1.21, C177 1.45", "C177": "H189 1.09, H184 1.09, C176 1.45, C178 1.53", "H189": "C177 1.09"}, "bader_charges_e": {"C175": -0.21, "C176": -0.2, "C177": 0.15, "H189": 0.01}, "homo_lumo_gap_eV": {"r²SCAN+rVV10": 5.93}}], "vibrations_at_its_top": {"method": "r²SCAN+rVV10, harmonic, with imaginary wavenumbers written as negative", "moving_atoms": "C6H11O", "zero_point_energy_less_the_reactants_eV": -0.03, "wavenumbers_per_cm": [3752, 3133, 3117, 3099, 3059, 3056, 3052, 3032, 2999, 2970, 1532, 1524, 1508, 1490, 1474, 1463, 1442, 1388, 1378, 1342, 1337, 1293, 1286, 1128, 1086, 1069, 1062, 1052, 1000, 894, 788, 775, 747, 688, 680, 560, 519, 481, 434, 384, 370, 322, 274, 260, 244, 221, 211, 202, 190, 142, 127, 115, 86, -1326]}, "positions_Å": {"the saddle": "Co87 -2.36 6.74 12.06; Co90 -0.47 5.11 12.06; Co91 0.01 7.56 12.07; Co95 1.88 5.89 11.99; Co96 2.29 8.29 12.02; C173 2.10 7.52 16.10; C174 2.49 7.64 14.63; C175 1.54 7.15 13.56; C176 0.64 6.13 13.58; C177 -0.17 5.30 14.46; C178 -0.38 5.56 15.95; H179 1.17 8.04 16.33; H180 2.89 7.97 16.71; H181 1.99 6.48 16.40; H182 3.43 7.10 14.48; H183 2.74 8.68 14.42; H184 0.00 4.24 14.27; H185 -0.58 6.61 16.16; H186 0.47 5.24 16.56; H187 -1.25 4.99 16.29; O188 -2.45 6.45 14.04; H189 -1.48 5.75 14.16; H190 -3.24 5.95 14.28", "the surface after the step": "Co86 -2.79 4.25 12.04; Co87 -2.32 6.78 12.02; Co90 -0.41 5.10 12.01; Co91 0.03 7.55 11.94; Co95 1.88 5.95 12.05; Co96 2.32 8.33 11.94; O188 -1.81 5.40 13.37; H190 -1.66 5.44 14.32"}, "notes_on_the_results": {"doubts": ["The path's start lies 0.50 eV above the adsorbed complex. No path up to it was converged, so a higher saddle may lie there."]}}], "rates": {"about": "Rates are by transition-state theory, from each named method's energies on r²SCAN+rVV10's structures, with a value for each temperature. The spread is the range of the methods' logarithms. rev-vdW-DF2 and optB88-vdW are close kin, so their agreement shows little. Gases are ideal, with their translation, rigid rotation, symmetry number and spin. Calculated vibrations are r²SCAN+rVV10's harmonic ones, of the whole molecule and of the surface's light atoms that it engages. A small imaginary one counts as real, and any under 50 cm⁻¹ is raised to that. Every site is taken to cover 0.2 nm², to match the calculated one, to ignore its neighbours and to trap each molecule that strikes it while it's empty. Desorption follows from that by detailed balance. “At once” marks a constant over kT/h, about 10¹³ s⁻¹, where this theory fails and no spread is given. A reaction's rate is how fast an unreacted site is converted for good, if that were its only reaction. A layer's group that leaves as a molecule counts as lost only once it's in the gas. The rate includes the wait for a molecule, so it can't exceed the collisions, and methods that all reach that limit may still differ on the barrier. Tunnelling, other conformers and a weakly bound molecule's free gliding are left out, so the spread isn't the whole error. These are single steps on an ideal face, and not rates of growth.", "celsius": [150, 250, 350, 450], "gas_pressure_Pa": 10, "log10_collisions_with_a_site_per_second": [4.8, 4.7, 4.7, 4.7], "the_whole_molecule": {"vibrations": "calculated", "entropy_of_adsorption_J_per_mol_K_at_250_C_and_1_bar": -96, "desorption": {"log10_prefactor_per_second_at_250_C": 13.5, "arrhenius_activation_energy_eV_at_250_C": {"r²SCAN+rVV10": 0.12, "rev-vdW-DF2": 0.08, "optB88-vdW": 0.13}, "log10_rate_constant_per_second": {"r²SCAN+rVV10": [12.1, 12.4, 12.5, 12.6], "rev-vdW-DF2": [12.6, 12.8, 12.9, 12.9], "optB88-vdW": [11.9, 12.3, 12.5, 12.6], "spread": [0.7, 0.5, 0.4, 0.3]}}, "log10_share_of_sites_taken_if_it_did_not_react": {"r²SCAN+rVV10": [-7.3, -7.6, -7.8, -8.0], "rev-vdW-DF2": [-7.8, -8.0, -8.2, -8.3], "optB88-vdW": [-7.2, -7.5, -7.8, -7.9], "spread": [0.6, 0.5, 0.4, 0.4]}}, "reactions": [{"equation": "C₆H₉* + H₂O → hexyne + OH*", "vibrations": "calculated", "over_its_transition_state_from_the_bound_molecule": {"log10_prefactor_per_second_at_250_C": 10.1, "arrhenius_activation_energy_eV_at_250_C": {"r²SCAN+rVV10": 0.7, "rev-vdW-DF2": 0.86, "optB88-vdW": 0.89}, "log10_rate_constant_per_second": {"r²SCAN+rVV10": [1.7, 3.3, 4.4, 5.2], "rev-vdW-DF2": [-0.2, 1.8, 3.1, 4.1], "optB88-vdW": [-0.5, 1.5, 2.9, 3.9], "spread": [2.2, 1.8, 1.5, 1.3]}}, "log10_reverse_rate_constant_per_second": {"r²SCAN+rVV10": [0.7, 3.2, 4.8, 6.1], "rev-vdW-DF2": [3.0, 5.0, 6.4, 7.4], "optB88-vdW": [2.2, 4.4, 5.9, 7.0], "spread": [2.3, 1.8, 1.6, 1.3]}, "desorption_of_its_by_product": {"log10_prefactor_per_second_at_250_C": 20.6, "arrhenius_activation_energy_eV_at_250_C": {"r²SCAN+rVV10": 1.28, "rev-vdW-DF2": 1.22, "optB88-vdW": 1.23}, "log10_rate_constant_per_second": {"r²SCAN+rVV10": [5.3, 8.3, 10.2, 11.6], "rev-vdW-DF2": [6.1, 8.9, 10.8, 12.1], "optB88-vdW": [6.0, 8.8, 10.7, 12.0], "spread": [0.8, 0.6, 0.6, 0.5]}}, "log10_chance_that_a_colliding_molecule_reacts_before_it_leaves": {"r²SCAN+rVV10": [-10.3, -9.0, -8.1, -7.4], "rev-vdW-DF2": [-12.8, -11.0, -9.8, -8.9], "optB88-vdW": [-12.5, -10.8, -9.6, -8.7], "spread": [2.5, 2.0, 1.7, 1.5]}, "log10_rate_per_site_per_second": {"r²SCAN+rVV10": [-5.6, -4.3, -3.4, -2.8], "rev-vdW-DF2": [-8.0, -6.3, -5.1, -4.2], "optB88-vdW": [-7.7, -6.0, -4.9, -4.0], "spread": [2.4, 2.0, 1.7, 1.4]}}]}, "notes_on_the_results": {"doubts": ["The layer is crowded, in that its weakest molecule gains 1.4 eV less than a lone one in r²SCAN+rVV10. Any one molecule's loss can relieve that, so a fast loss may only thin the layer."]}, "run_times": ["r²SCAN+rVV10 relaxation in our DFT code, with the learned potential PET-OMat choosing the steps, 2 runs (187 atoms): 690 to 1,058 s each on 32 vCPUs (AMD EPYC).", "r²SCAN+rVV10 single point in our DFT code, with a search for lower electronic states, 8 runs (174 to 190 atoms): 423 to 1,646 s each on 32 vCPUs (AMD EPYC, Intel Xeon).", "r²SCAN+rVV10 relaxation of a molecule in our DFT code, with the learned potential PET-MAD choosing the steps, 2 runs (3 to 16 atoms): 14 to 65 s each on 8 vCPUs (AMD EPYC, Intel Xeon).", "r²SCAN+rVV10 single point of a molecule in our DFT code, with a search for lower electronic states, 2 runs (3 to 16 atoms): 15 to 64 s each on 8 vCPUs (AMD EPYC, Intel Xeon).", "search for the step's paths with the learned potential PET-MAD and D3(BJ) (190 atoms): 7,101 s on 32 vCPUs (Intel Xeon).", "r²SCAN+rVV10 search for saddles and their ends in our DFT code, with the learned potential PET-MAD choosing the steps (190 atoms): 14,398 s on 32 vCPUs (AMD EPYC).", "r²SCAN+rVV10 relaxation in our DFT code, with the learned potential PET-MAD choosing the steps, 3 runs (174 to 190 atoms): 1,234 to 2,700 s each on 32 vCPUs (AMD EPYC, Intel Xeon).", "anneals by molecular dynamics, and relaxations with a learned potential, and not DFT (174 atoms): 37 s on one shared H100.", "rev-vdW-DF2 single point of a molecule in our DFT code, with a search for lower electronic states, 2 runs (3 to 16 atoms): 9 to 55 s each on 8 vCPUs (AMD EPYC, Intel Xeon).", "optB88-vdW single point of a molecule in our DFT code, with a search for lower electronic states, 2 runs (3 to 16 atoms): 16 to 56 s each on 8 vCPUs (AMD EPYC, Intel Xeon).", "RPBE single point of a molecule in our DFT code, with a search for lower electronic states, 2 runs (3 to 16 atoms): 6 to 28 s each on 8 vCPUs (AMD EPYC, Intel Xeon).", "rev-vdW-DF2 single point in our DFT code, with a search for lower electronic states (187 atoms): 511 s on 32 vCPUs (Intel Xeon).", "optB88-vdW single point in our DFT code, with a search for lower electronic states (187 atoms): 704 s on 32 vCPUs (Intel Xeon).", "RPBE single point in our DFT code, with a search for lower electronic states (187 atoms): 486 s on 32 vCPUs (AMD EPYC).", "rev-vdW-DF2 single points on 4 structures in our DFT code, with a search for lower electronic states (190 atoms): 1,756 s on 32 vCPUs (Intel Xeon).", "optB88-vdW single points on 4 structures in our DFT code, with a search for lower electronic states (190 atoms): 940 s on 32 vCPUs (AMD EPYC).", "RPBE single points on 4 structures in our DFT code, with a search for lower electronic states (190 atoms): 1,573 s on 32 vCPUs (AMD EPYC).", "r²SCAN+rVV10 force constants by finite differences in our DFT code, 8 runs (174 to 190 atoms): 1,812 to 9,825 s each on 32 vCPUs (AMD EPYC, Intel Xeon).", "r²SCAN+rVV10 force constants by finite differences in our DFT code, 2 runs (3 to 16 atoms): 57 to 930 s each on 8 vCPUs (AMD EPYC, Intel Xeon)."]}